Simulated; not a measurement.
{"formula": "ZrIrGa4", "space_group": "Cmcm", "property": "relaxed structure and formation energy", "method": {"name": "r²SCAN", "program": "dft", "known_error": "On alloys and other crystals with few anions or none in our tests, it missed measured formation enthalpies by 0.05 eV per atom and volumes by 1.5% on average. Its competing phases and elements may have used any of our builds. Put on one zero, their energies agreed within 0.13 meV per atom in nine of ten, but about one magnetic run in fifty ended in another state."}, "notes": ["A learned potential took the relaxation's first steps, and DFT finished it. No distortion of lower symmetry was looked for, except any that an order of spins or orbitals brings, so the crystal may be unstable against one.", "The values with spin–orbit coupling rest on a further run, with no atom moved. All the others leave it out.", "The hull is built from a list of measured and predicted phases of these elements, in the same method. Most of those were relaxed by a learned potential and then loosely by DFT, which in a few left the potential's cell as it was.", "In our tests the cohesive energies of 22 transition metals missed by 0.4 eV per atom on average, and a compound carries its elements' errors in proportion.", "The states at the Fermi level are averaged over about 0.1 eV.", "A label such as Ga1 counts that element's sites, in the structure's order.", "The formation energy is relative to ω-Zr (lower in r²SCAN than its usual form), fcc Ir and α-Ga.", "Our list of phases has no other structure of this formula, so none was compared."], "structure": {"cell": {"a": 4.109, "b": 14.941, "c": 6.601}, "sites": [["Zr", "4c", 0, 0.3735, 0.25], ["Ir", "4c", 0, 0.7195, 0.25], ["Ga", "4a", 0, 0, 0], ["Ga", "4c", 0, 0.5563, 0.25], ["Ga", "8f", 0, 0.1771, 0.0455]], "relaxed_in": "r²SCAN", "before_relaxation": {"source": "a calculated one from the Alexandria database", "space_group": "Cmcm", "cell": {"a": 4.163, "b": 15.07, "c": 6.638}, "sites": [["Zr", "4c", 0, 0.3717, 0.25], ["Ir", "4c", 0, 0.7188, 0.25], ["Ga", "4a", 0, 0, 0], ["Ga", "4c", 0, 0.5552, 0.25], ["Ga", "8f", 0, 0.1769, 0.0448]]}}, "values": {"formation_energy_eV_per_atom": -0.489, "energy_above_hull_meV_per_atom": 107, "cohesive_energy_eV_per_atom": 4.52, "band_gap_eV": 0.0, "states_at_fermi_level_per_eV_per_atom": 0.32, "unenhanced_sommerfeld_coefficient_mJ_per_K2_per_mol_of_atoms": 0.75, "density_g_per_cm3": 9.22, "volume_Å3_per_atom": 16.89, "magnetic_order": "none", "formation_energy_with_spin_orbit_eV_per_atom": -0.483, "band_gap_with_spin_orbit_eV": 0.0, "states_at_fermi_level_with_spin_orbit_per_eV_per_atom": 0.33, "dimensions_of_bonding": 3, "is_polar": false, "nearest_neighbours_Å": {"Ir–Ga": 2.44, "Ga–Ga": 2.66, "Zr–Ga": 2.73}, "neighbours": {"Zr": "13 Ga at 2.73 to 3.46 Å and 2 Ir at 3.08 Å", "Ir": "7 Ga (1 at 2.44, 2 at 2.49 and 4 at 2.54 Å) and 2 Zr at 3.08 Å", "Ga1": "8 Ga (2 at 2.66, 4 at 2.77 and 2 at 3.30 Å) and 4 Zr at 3.24 Å", "Ga2": "1 Ir at 2.44 Å, 3 Zr (1 at 2.73 and 2 at 3.46 Å) and 8 Ga (4 at 2.77 and 4 at 3.05 Å)", "Ga3": "3 Ir (1 at 2.49 and 2 at 2.54 Å), 6 Ga (1 at 2.66, 1 at 2.70 and 4 at 3.05 Å) and 3 Zr (2 at 2.93 and 1 at 3.23 Å)"}, "shortest_distances_of_other_pairs_Å": {"Ir–Ir": 3.99}, "lowest_mixture_of_other_formulas": [{"formula": "Zr2Ir3Ga9", "space_group": "Cmcm", "share_of_atoms": 0.778, "formation_energy_eV_per_atom": -0.618, "structure_is_by_analogy": true}, {"formula": "ZrGa3", "space_group": "I4/mmm", "share_of_atoms": 0.222, "formation_energy_eV_per_atom": -0.521, "structure_is_from": "the Materials Project"}], "energy_above_that_mixture_meV_per_atom": 107}, "notes_on_the_results": {"notes": ["No lower state came from starting with parallel or opposed spins."]}, "run_times": {"relaxation_and_ground_state": ["The learned potential PET-MAD, first guess at the structure, which DFT may not use (12 atoms): 14 s on 4 vCPUs (AMD EPYC).", "r²SCAN single point, 8 runs (12 atoms): from 6 s (162 k-points, light settings) to 19 s (162 k-points, spin-polarised, light settings) on 4 vCPUs (AMD EPYC), summing to 90 s.", "r²SCAN single point, 5 runs: from 6 s (12 atoms, 480 k-points) to 27 s (24 atoms, 96 k-points, spin-polarised, light settings) on 16 vCPUs (AMD EPYC), summing to 81 s.", "r²SCAN relaxation (12 atoms, 200 k-points, 6 steps): 9 s on 16 vCPUs (AMD EPYC).", "r²SCAN single point with band energies (12 atoms, 240 k-points, bands at 217 k-points): 17 s on 16 vCPUs (Intel Xeon).", "r²SCAN single point with density of states (12 atoms, 135 k-points, 1,080-point k-mesh for the density of states): 7 s on 16 vCPUs (AMD EPYC).", "r²SCAN+SOC single point with density of states (12 atoms, 135 k-points, 1,080-point k-mesh for the density of states): 30 s on 16 vCPUs (AMD EPYC).", "Together these used 45 vCPU-minutes."]}}